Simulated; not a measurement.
{"formula": "Ca3Mg2Al", "space_group": "Cmmm", "property": "optical response and colour of a metal", "method": {"name": "r²SCAN", "program": "dft", "known_error": "In our tests on 21 metals, its reflectance near 633 nm missed the measured one by 4 percentage points in the median, but by 19 to 28 in copper, TiN and AuAl₂, and in an earlier test by 38 in VN."}, "notes": ["The spectrum is that of independent particles, without local fields or spin–orbit coupling. The free electrons' damping isn't calculated, but taken as 0.1 eV. The transitions between bands are smeared by 0.1 eV, and their lifetimes, which would smooth peaks and dips, are left out.", "A reflectance is a flat surface's at normal incidence, and the colour is that of its mirror reflection in daylight. They and ε are means over polarisations. The film is free-standing and has that mean ε, and the sunlight is AM1.5G. The sphere is far smaller than the wavelength, and a value for a range is a mean over photon energy.", "The lowest plasmon is taken as the first energy at which ε₁ rises through zero with an ε₂ under 2, or under 5 if that zero is sharp. The strongest peak of energy loss can lie far higher. Over 8 eV ε₁ often grazes zero, so the plasmon can be many eV wide, and another zero could have counted. Its energy hasn't been tested against measurement."], "values": {"unscreened_plasma_energy_of_free_electrons_eV": 4.01, "least_unscreened_plasma_energy_over_polarisations_eV": 3.8, "polarisation_of_plasmon_and_onset": "none, as they are those of the mean ε", "lowest_plasmon_eV": 10.54, "interband_onset_eV": null, "reflectance_percent": {"450 nm": 58, "550 nm": 59, "633 nm": 58, "650 nm": 58}, "permittivity_at_633_nm": {"ε1": -6.0, "ε2": 12}, "interband_ε2": {"0.5 eV": 102, "0.75 eV": 30, "1 eV": 12, "1.25 eV": 11, "1.5 eV": 13, "2 eV": 12, "3 eV": 6.6, "5 eV": 2.1}, "plasmonic_quality_−ε1/ε2_at_633_nm": 0.48, "colour_CIELAB": {"L*": 81, "a*": -1, "b*": 1, "C*": 2}, "sunlight_absorbed_by_an_opaque_piece_percent": 33, "daylight_through_a_10_nm_film_percent": 36, "width_of_hyperbolic_range_eV": 0.0, "absorption_of_a_small_sphere_in_water_um2_per_um3": {"400 to 700 nm": 29, "700 to 1350 nm": 7.7}, "mean_interband_ε2_from_800_to_2500_nm": 26}, "structure": {"cell": {"a": 5.429, "b": 16.326, "c": 7.883}, "sites": [["Ca", "4k", 0, 0, 0.2586], ["Ca", "8n", 0, 0.3284, 0.2671], ["Mg", "2b", 0.5, 0, 0], ["Mg", "2c", 0.5, 0, 0.5], ["Mg", "4i", 0, 0.1653, 0], ["Al", "4j", 0, 0.1594, 0.5]], "relaxed_in": "r²SCAN", "starting_structure": "a calculated one from the Alexandria database"}, "ground_state": {"method": "r²SCAN", "program": "dft", "energy_above_hull_meV_per_atom": 43, "magnetic_order": "none"}, "notes_on_the_results": {"notes": ["The free electrons' plasma energy is 4.01 eV (4.2 along a, 4.1 along b and 3.8 along c). With the transitions between bands, the lowest plasmon lies at 10.54 eV, where the mean ε₁ rises through zero and ε₂, with the free electrons' part, is 0.15.", "Up to 8 eV, the mean ε₂ of the transitions between bands has local peaks of 14 at 1.4 eV and 2.5 at 5.8 eV. It is already over 1 at 0.3 eV, the lowest energy that is looked at, so no onset is given. A clear window, in which it stays under 1 just above the plasmon, is looked for only where the plasmon lies under 5 eV.", "At 633 nm, depending on the polarisation, it reflects 56% along a, 58% along b and 59% along c, a contrast of 4 points by the unrounded values.", "Between 0.5 and 5 eV, a small sphere of it in water absorbs with its most prominent peak at 4.64 eV, where its cross-section for each volume is 176 μm² per μm³ and ε is −2.5 + 2.2i for the polarisation that absorbs most. The sphere's plasmon needs ε₁ near −3.5 and a small ε₂."]}, "run_times": {"this_property": ["r²SCAN single point with independent-particle optics (12 atoms, 200 k-points, 100-point k-mesh for the optics, 180 bands, k·p interpolation between the k-points): 2.1 min on 4 vCPUs (AMD EPYC)."]}}